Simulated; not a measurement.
{"reaction": "[MoF₅(OH)]⁻ + HF ⇌ [MoF₆]⁻ + H₂O", "what": "Exchange of hydroxide, oxide or water for HF, to give Mo(V) with 6 × fluoride, at a net charge of −1", "ligand": {"name": "fluoride", "as_a_neutral_molecule": "HF", "SMILES_without_its_movable_protons,_and_with_its_donors_numbered": "[F-:1]"}, "about": "An equilibrium in water at 25 °C and infinite dilution, of the sort that decides what wet etches, cleans and polishes dissolve and keep in solution. A complex here has one central atom, and is given in its lowest form found, with whatever number of bound waters that has. Ions and ligands are crossed to fill series, so many of these species would really precipitate, polymerise or react further, or form too slowly to be seen, and none of that is considered.", "series": ["Exchange of hydroxide, oxide or water for HF, to give M(V) with 6 × fluoride, at a net charge of −1", "Exchange of hydroxide, oxide or water for L, with a charge of 0, to give Mo(V) with 6 × L, at a net charge of −1", "Exchange of hydroxide, oxide or water for HF, to give Mo(V) with n × fluoride, at a net charge of −1", "Exchange of hydroxide, oxide or water for HF, to give Mo(V) with 6 × fluoride, at a net charge of q"], "method": {"solvent": "There are two models of the water, both inside a continuum. The fuller one gives each solute 12 explicit outer waters, beyond any that are bound to its centre. The other has no outer waters. The continuum has no hydrogen bonds, and hydrates small or highly charged ions too weakly, so without outer waters a reaction that neutralises charge is often too favourable by many powers of ten.", "structures": "The learned potential OrbMol-v2, with a cheap continuum and corrections from DFT, searched the number of bound waters, the donors, the protons' places, the shape and the conformation. The lowest forms were then relaxed in B3LYP-D4 by PySCF, in C-PCM water with SMD's radii, with def2-SVP on H to F, def2-TZVP on heavier atoms (less the main groups' f functions), and diffuse functions on N, chalcogens and halogens. They were ranked by their free energy in ωB97M-V, the main method, less 8 kJ/mol for each bound water, which is our estimate of its gain from outer waters. The lowest was given outer waters, as were any close second and any likely form with one or two more bound waters, which may last only among outer ones. The lowest of those was then taken, by that method and the potential's vibrations, or by DFT's own where those were in doubt. It's used in every method. The model with no outer waters uses the form from which that cluster was begun, which needn't be its own lowest. Except under its clusters, a species is described below as it is with no outer waters.", "outer_waters": "The learned potential searched about 250 arrangements of the outer waters on that form, and B3LYP-D4 relaxed the whole of the likeliest cluster in which the solute keeps its protons and ligands. Its vibrations are from one-sided differences of DFT's forces, less the potential's estimate of their anharmonic error. A solute X has the chemical potential of X(H₂O)₁₂, less that of (H₂O)₁₂ at a twelfth of the liquid's concentration. One minimum so stands for the liquid's many arrangements. Bound waters may come off as it relaxes, which leaves more than 12 outer ones, and those further ones are subtracted at water's own chemical potential. The solute's conformation isn't searched again among the waters, so it may keep an inner hydrogen bond that they would really open. A free ligand, or an ion with only water's ligands, usually has the mean of two or three independent searches. Any CCSD(T) value with outer waters is ωB97M-V's, plus what CCSD(T) changes in the reaction without them, in which each proton is for this counted as H₃O⁺ less H₂O. There is none if a species has another form among the waters.", "free_energies": "All methods share the terms for nuclear motion: a rigid rotor with B3LYP-D4's unscaled harmonic vibrations, from differences of its forces, with Grimme's free-rotor entropy for modes under about 100 cm⁻¹. Small imaginary wavenumbers, which waters' nearly free turns often give, count as real. The terms include the spin's multiplicity and the symmetry number, which for a complex and its clusters is that of its donors on the nearest ideal polyhedron, halved if it's chiral and its ligand isn't. A linear complex has the whole molecule's, if that is larger. Other forms, conformers and orbital degeneracy aren't counted. Solutes are at 1 mol/L, and water is the pure liquid.", "stand_ins": "So it searched again, with a closed-shell element standing in for the centre, for the forms and outer waters of [MoF₅(OH)]⁻, and for the forms and outer waters of [MoF₆]⁻. DFT relaxed both results with the real element, and the second was taken if it was clearly lower or a new form.", "energies": "Final energies are single points by PySCF, in the def2-TZVPD basis with density fitting, in SMD's continuum of water at 25 °C, with SMD18's radii for Br and I and at least 2 Å for each metal. Elements past Kr have def2's scalar-relativistic core potentials, and there is no other relativity, no spin–orbit coupling and no counterpoise correction. The second continuum is C-PCM, with 1.2 times the van der Waals radii (1.32 Å for H, and at least 2.4 Å for metals) and no surface tensions. The values in a vacuum are on the same structures. There most ions with two or more negative charges don't bind their last electrons, which only the basis holds in. Open shells are unrestricted. Several fillings of the centre's open shell were tried where its levels lie close.", "water": "With outer waters, a water molecule's chemical potential is the step from (H₂O)₁₂ to (H₂O)₁₃, by the means of about 16 searches of each. Without them, it's that of one molecule in the continuum, at 55.34 mol/L.", "properties": "Charges, spins and Wiberg's bond orders are of ωB97M-V's orbitals in SMD, in intrinsic atomic orbitals that are built on the free atoms' Hartree–Fock orbitals. The frontier levels are that calculation's too, where the lowest empty one is often a diffuse state, and the dipole is about the centre of mass.", "tests": "Of 464 species that were searched again with twice the starts, 13 came out over 14 kJ/mol lower with outer waters, which is 2.5 powers of ten in a constant, and 13 as much higher. The largest fall was 25 kJ/mol. Of 925 searches of outer waters on ions that had several, 1 ended over 25 kJ/mol above their middle one, or the lower of two. Such a stray is left out, but wouldn't be noticed in a complex with a ligand, which nearly always has only one. In 189 reactions with no outer waters, ωB97M-V/def2-QZVPPD was 2.9 kJ/mol from the main method on average (4.2% of their free energies' mean size). In 189 reactions with no outer waters, ωB97M-V by Psi4 was 0.9 kJ/mol from the main method on average (1.3% of their free energies' mean size).", "runs": "The runs below include those on rival forms, whose warnings needn't apply to the forms that are used."}, "no_value_with_outer_waters": "No cluster of [MoF₅(OH)]⁻ lasted in DFT: in 5 attempts, a hydroxide or hydronium ion split off.", "results": [{"model": "with no outer waters", "equation": "[MoF₅(OH)]⁻ + HF ⇌ [MoF₆]⁻ + H₂O", "known_error": "We found too few measured constants of this sort to check it. As a rough guide, this is the check of our binding constants. Against 553 binding constants that were measured, or follow from measured constants, ωB97M-V's values with no outer waters were 9.3 powers of ten off on average (185% of their mean size), with a mean error of +9.3.", "log₁₀ K of exchange": {"ωB97M-V": 3.3, "PBE0-D3(BJ)": 3.4, "r²SCAN-D4": 4.8, "LC-ωPBE-D3(BJ)": 3.8}, "agreement": "The 4 methods agree in sign, and span 1.5, or 45% of ωB97M-V's value. They share the structures and the model of the water, whose errors aren't in that spread.", "in_another_continuum": {"ωB97M-V in C-PCM": 3.2}}], "free_energy's_parts_kJ_per_mol": {"ωB97M-V energy in a vacuum": -76.9, "ωB97M-V SMD solvation": 45.4, "B3LYP-D4 nuclear motion, with spin and symmetry": 12.5, "total with no outer waters": -19.0}, "species": [{"species": "[MoF₅(OH)]⁻", "spin": "doublet", "spins_tried": ["doublet"], "ωB97M-V_⟨S²⟩": 0.754, "coordination_number": 6, "shape": "octahedral", "opposite_each_other": ["F and F", "F and F", "F and OH"], "bonds_to_the_centre": [{"donor": "F", "B3LYP-D4_lengths_Å": [1.904, 1.928, 1.936, 1.936, 1.943], "ωB97M-V_bond_orders": [0.64, 0.61, 0.59, 0.59, 0.58]}, {"donor": "OH", "B3LYP-D4_lengths_Å": [1.805], "ωB97M-V_bond_orders": [1.16]}], "ωB97M-V_charges_e": {"Mo": 2.09, "F, on average": -0.58, "OH": -0.18}, "ωB97M-V_spin_on_the_centre": 0.88, "most_positive_proton": {"on": "O", "ωB97M-V_charge_e": 0.459, "B3LYP-D4_bond_length_Å": 0.972}, "ωB97M-V_levels_eV": {"highest filled": -9.116, "lowest empty": -0.965}, "ωB97M-V_dipole_D": 6.39, "ωB97M-V_SMD_solvation_energy_kJ_per_mol": -249.0, "B3LYP-D4_zero_point_energy_kJ_per_mol": 57.9, "symmetry_number": 4, "searched": {"relaxations by the learned potential": 352, "constitutions ranked by DFT": 10, "forms that DFT began to relax": 18}}, {"species": "HF", "spin": "singlet", "most_positive_proton": {"on": "F", "ωB97M-V_charge_e": 0.511, "B3LYP-D4_bond_length_Å": 0.936}, "ωB97M-V_most_negative_donor's_charge_e": -0.51, "ωB97M-V_levels_eV": {"highest filled": -14.327, "lowest empty": 2.126}, "ωB97M-V_dipole_D": 2.17, "ωB97M-V_SMD_solvation_energy_kJ_per_mol": -17.9, "B3LYP-D4_zero_point_energy_kJ_per_mol": 23.4, "symmetry_number": 1, "searched": {"relaxations by the learned potential": 88, "constitutions ranked by DFT": 1, "forms that DFT began to relax": 1}, "its_clusters_with_outer_waters": [{"hydrogen_bonds_given_to_the_outer_waters": 1, "hydrogen_bonds_taken_from_them": 2, "ωB97M-V_charge_on_them_e": 0.17, "ωB97M-V_chemical_potential_less_that_with_no_outer_waters_kJ_per_mol": -12.1}, {"hydrogen_bonds_given_to_the_outer_waters": 1, "hydrogen_bonds_taken_from_them": 1, "ωB97M-V_charge_on_them_e": 0.16, "ωB97M-V_chemical_potential_less_that_with_no_outer_waters_kJ_per_mol": -9.1}, {"hydrogen_bonds_given_to_the_outer_waters": 1, "hydrogen_bonds_taken_from_them": 2, "ωB97M-V_charge_on_them_e": 0.17, "ωB97M-V_chemical_potential_less_that_with_no_outer_waters_kJ_per_mol": -8.6}]}, {"species": "[MoF₆]⁻", "spin": "doublet", "spins_tried": ["doublet"], "ωB97M-V_⟨S²⟩": 0.752, "coordination_number": 6, "shape": "octahedral", "bonds_to_the_centre": [{"donor": "F", "B3LYP-D4_lengths_Å": [1.885, 1.885, 1.887, 1.887, 1.914, 1.914], "ωB97M-V_bond_orders": [0.7, 0.7, 0.7, 0.7, 0.64, 0.64]}], "ωB97M-V_charges_e": {"Mo": 2.17, "F, on average": -0.53}, "ωB97M-V_spin_on_the_centre": 0.84, "ωB97M-V_levels_eV": {"highest filled": -9.486, "lowest empty": -1.65}, "ωB97M-V_dipole_D": 0.0, "ωB97M-V_SMD_solvation_energy_kJ_per_mol": -190.7, "B3LYP-D4_zero_point_energy_kJ_per_mol": 28.5, "B3LYP-D4_symmetric_stretch_of_the_bonds_to_the_centre_cm⁻¹": 657, "symmetry_number": 24, "searched": {"relaxations by the learned potential": 352, "constitutions ranked by DFT": 5, "forms that DFT began to relax": 7}, "B3LYP-D4_harmonic_wavenumbers_cm⁻¹": "65i 99 111 132 161 223 234 236 245 268 550 578 592 610 658", "B3LYP-D4_atoms_Å": "Mo 0.000 0.000 0.000; F -0.082 1.689 -0.835; F -0.685 0.824 1.553; F 0.685 -0.823 -1.553; F 1.783 0.378 0.586; F -1.783 -0.378 -0.586; F 0.082 -1.689 0.834", "its_clusters_with_outer_waters": [{"hydrogen_bonds_given_to_the_outer_waters": 0, "hydrogen_bonds_taken_from_them": 3, "ωB97M-V_charge_on_them_e": -0.11, "B3LYP-D4_bonds_to_the_centre_Å": {"F": [1.863, 1.863, 1.892, 1.898, 1.914, 1.938]}, "ωB97M-V_chemical_potential_less_that_with_no_outer_waters_kJ_per_mol": 30.3}], "the_first_cluster's_B3LYP-D4_atoms_Å": "Mo 0.000 0.000 0.000; F -0.212 1.152 -1.514; F -1.131 1.129 1.024; F 1.134 -1.140 -0.996; F 1.443 1.020 0.590; F -1.435 -1.042 -0.569; F 0.211 -1.157 1.541; O 0.330 -4.315 -2.609; H 1.067 -4.271 -1.960; H 0.378 -3.454 -3.076; O 3.427 -2.560 -3.038; H 3.181 -3.009 -2.196; H 3.680 -1.632 -2.815; O 0.971 -1.988 -4.137; H 1.878 -2.227 -3.821; H 0.884 -2.407 -5.025; O 1.228 2.241 -6.084; H 0.522 1.864 -6.630; H 1.247 1.674 -5.276; O 2.552 -4.103 -0.917; H 3.068 -4.918 -0.824; H 2.419 -3.765 0.005; O 0.672 -3.472 -6.460; H 0.981 -4.280 -5.976; H 1.338 -3.320 -7.147; O 2.200 -3.138 1.617; H 1.489 -2.468 1.635; H 1.906 -3.827 2.233; O 3.796 0.130 -2.577; H 4.515 0.558 -3.065; H 2.967 0.413 -3.035; O 4.130 -4.554 -4.760; H 4.791 -5.112 -4.325; H 3.990 -3.794 -4.143; O 1.375 0.675 -3.816; H 0.783 0.941 -3.089; H 1.144 -0.273 -3.999; O 1.526 -5.536 -4.858; H 2.473 -5.269 -4.789; H 1.111 -5.197 -4.031; O -1.465 -1.005 3.835; H -1.249 -1.766 4.394; H -0.872 -1.092 3.066"}], "run_times": ["a search by a learned potential (OrbMol-v2, with a cheap continuum), with single points and forces by B3LYP-D4 in C-PCM water in PySCF, 2 runs (10 to 11 atoms): 73 to 250 s each on 8 vCPUs (AMD EPYC).", "relaxation of the likeliest forms by B3LYP-D4 in C-PCM water, in PySCF, 4 runs (10 to 11 atoms): 169 to 556 s each on 8 vCPUs (AMD EPYC, Intel Xeon).", "a search by a learned potential (OrbMol-v2, with a cheap continuum and a closed-shell stand-in for the centre), with single points and forces by B3LYP-D4 in C-PCM water in PySCF, 2 runs (10 to 11 atoms): 107 to 171 s each on 8 vCPUs (AMD EPYC, Intel Xeon).", "a search by a learned potential (OrbMol-v2, with a cheap continuum), with single points by B3LYP-D4 in C-PCM water in PySCF, 2 runs (2 to 3 atoms): 18 to 21 s each on 8 vCPUs (AMD EPYC).", "relaxation of the likeliest forms by B3LYP-D4 in C-PCM water, in PySCF, 2 runs (2 to 3 atoms): 16 to 17 s each on 4 vCPUs (AMD EPYC).", "vibrations by B3LYP-D4 in C-PCM water, in PySCF, 4 runs (2 to 8 atoms): 5 to 183 s each on 4 vCPUs (AMD EPYC).", "def2-TZVPD single points in PySCF, in four functionals in SMD water, and in ωB97M-V also in C-PCM and a vacuum, 6 runs (2 to 8 atoms): 9 to 203 s each on 4 vCPUs (AMD EPYC, Intel Xeon).", "a search of outer waters by a learned potential (OrbMol-v2, with a cheap continuum), 5 runs (38 to 44 atoms): 374 to 795 s each on 32 vCPUs (AMD EPYC, Intel Xeon).", "relaxation with outer waters by B3LYP-D4 in C-PCM water, in PySCF, 7 runs (38 to 44 atoms): 313 to 2,053 s each on 16 vCPUs (AMD EPYC, Intel Xeon).", "a search of outer waters by a learned potential (OrbMol-v2, with a cheap continuum), with a closed-shell stand-in for the centre, 2 runs (43 to 44 atoms): 709 to 864 s each on 32 vCPUs (AMD EPYC, Intel Xeon).", "vibrations with outer waters by B3LYP-D4 in C-PCM water, in PySCF, 5 runs (38 to 43 atoms): 856 to 1,650 s each on 32 vCPUs (AMD EPYC, Intel Xeon).", "def2-TZVPD single points in PySCF, in three functionals in SMD water, 3 runs (38 atoms): 551 to 857 s each on 8 vCPUs (AMD EPYC, Intel Xeon).", "def2-TZVPD single points in PySCF, in three functionals in SMD water (43 atoms): 849 s on 16 vCPUs (AMD EPYC)."]}